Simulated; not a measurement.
{"fragment": "H", "formula": "H", "covered_by": "Si*, 4 in the cell, or 3.7 a nm²", "face": "Ir(211)", "about": "Part of a network of reactions for the thermal atomic layer deposition of Ir on itself. The slab was cut from the crystal at rev-vdW-DF2's lattice (a = 3.859 Å), and is 8.5 Å thick, with its lowest 50% of atoms held. It has (111) terraces three atoms wide, between (100) steps. In rev-vdW-DF2's tests of this slab with Cl, CO and an adatom, a finer k-mesh than the energies' moved an energy of adsorption by up to 0.008 eV (0.4%), a wider cell (where the site was the same) by 0.009 eV (0.5%), and more held layers by 0.02 eV (1.2%), where the percentages are of those energies' mean size.", "method": "Plane-wave PAW DFT in our DFT code. rev-vdW-DF2 made the structures and vibrations, from starts that learned potentials proposed, and r²SCAN+rVV10, optB88-vdW and RPBE are single points on those structures. optB88-vdW is close kin to rev-vdW-DF2, so their agreement shows little. RPBE has no dispersion, so it binds large fragments too weakly, to the slab and to each other. A star marks what is adsorbed. Energies are electronic, with no zero-point energy unless they say so. PET-MAD ran with D3 dispersion. The slab is Ir72, with its lowest 36 atoms held, in a cell of 1.09 nm² by 22.5 Å, with a dipole correction. Its k-mesh is 2×2 shifted for structures and 3×3 shifted for energies, which are extrapolated from a Gaussian smearing of 0.2 eV. Each energy had a search for lower electronic states. rev-vdW-DF2's also tested for a magnet, and the other methods have spin only where it found one. In a bond or a structure the slab's atoms are marked (s) and the layer's (l), and z is from the slab's highest atom under the layer alone. Atoms count as bonded within 1.22 times the sum of their covalent radii plus 0.1 Å, and hollows of different stacking aren't told apart. Wavenumbers are with the slab held still, so by the reduced mass the stretch of a bond to one of its atoms is too low, by up to about half where that atom is much the lighter. The layer is held still too, so the stretch of a heavy atom's bond to one of its light atoms can be several times too low. The layer serves as the surface. Its atoms stay near their places in the lowest arrangement found in which all touch the slab, and none of the slab's moves by over about 1.8 Å. Each energy is taken against that layer alone. Whatever the equation names is added to the whole layer. Whether such a layer would form, or last at a process's temperature, isn't tested here.", "the_layer_alone_in_rev-vdW-DF2": {"copies_by_their_bonds": {"Si to 5 Ir": 4}, "contacts_of_bonding_length_between_copies": {"Si–Si": 2}}, "known_errors": ["Against 9 binding energies of H, O and small molecules on Ru, Rh and Ir, derived from measurements, the mean absolute error was 0.33 eV (29% of the mean size) in rev-vdW-DF2, 0.49 (43%) in r²SCAN+rVV10, 0.33 (29%) in optB88-vdW and 0.29 (25%) in RPBE. In rev-vdW-DF2, all of them were too strong. RPBE's error is mostly that of NH₃ and two alkanes, which it binds too weakly or not at all. In rev-vdW-DF2, 7 differences between them of over 0.2 eV (0.61 on average) were 25% off, and 100% had the right sign. So rev-vdW-DF2 missed our pass mark (0.2 eV and 25%, with differences under 50% off and 85% right in sign). Trends between faces are barely tested. No measured case had a halogen, a precursor or a large ligand, or was on Mo or a compound.", "That check is of clean faces. Among spectators only two values were checked, water's binding among O on Ru and CO's barrier to burning among O on Rh (with 0.44 of a layer, against the measured 0.5), and the mean absolute error was 0.18 eV (20% of the mean size) in rev-vdW-DF2, 0.33 (37%) in r²SCAN+rVV10, 0.18 (21%) in optB88-vdW and 0.27 (30%) in RPBE. These are too few for a pass.", "A lower arrangement may exist. A fragment that is no step's reactant has seldom had such a start.", "Of 161 random states and tops on covered faces, a search twice as long from another seed found one lower by over 0.1 eV for 29 (18%), by 1.12 eV at most, and only a higher one for 25. It found one for 1 of the 2 that had none.", "In 14 random cases with no spin in the narrower cells, VASP's r²SCAN+rVV10 gave the saddles' heights over their two ends within 0.008 eV of this program's on average (1.0% of their mean size), and 0.04 eV at worst."], "search": "The learned potential PET-MAD relaxed 32 starts. Another learned potential relaxed the lowest again, with more starts. DFT relaxed 5 of the proposed structures.", "reaction": "0.5 H2(g) → H*", "its_energy_eV": {"covered": {"rev-vdW-DF2": -0.7, "r²SCAN+rVV10": -0.83, "optB88-vdW": -0.65, "RPBE": -0.58, "range": "0.25 eV, 36% of their mean size (0.18 eV without RPBE)", "signs": "agree"}, "clean": {"rev-vdW-DF2": -0.77, "r²SCAN+rVV10": -0.91, "optB88-vdW": -0.71, "RPBE": -0.65}}, "rise_from_the_clean_face_eV": {"rev-vdW-DF2": 0.07, "r²SCAN+rVV10": 0.09, "optB88-vdW": 0.07, "RPBE": 0.07, "range": "0.02 eV, of values near zero (0.02 eV without RPBE)", "signs": "agree"}, "in_rev-vdW-DF2": {"bonded": "H to 2 Ir", "bonded_on_the_clean_face": "H to 2 Ir", "bonds_to_the_slab_Å": {"H1–Ir(s)": [1.78, 1.79]}, "bader_charge_e": -0.14, "work_function_eV": {"the_layer_alone": 5.35, "with_it": 5.34}, "wavenumbers_cm-1": "427 1035 1391", "structure_Å": "H1 0.00 0.00 1.05; Ir(s) 0.81 -1.19 -0.02; Ir(s) -1.33 0.52 -0.01"}, "run_times": ["a search for a fragment's layers with the learned potential PET-MAD (98 atoms): 3,565 s on 16 vCPUs (AMD EPYC).", "anneals by molecular dynamics, and relaxations with a learned potential, and not DFT (76 atoms): 135 s on one shared H100.", "relaxations with a learned potential, and not DFT, 2 runs (76 to 77 atoms): 1 to 8 s each on one shared H100.", "rev-vdW-DF2 relaxation of a slab in our DFT code, 9 runs (76 to 77 atoms): 70 to 248 s each on 16 vCPUs (AMD EPYC, Intel Xeon).", "rev-vdW-DF2 single point on a slab in our DFT code, with a search for lower electronic states, 4 runs (76 to 77 atoms): 22 to 519 s each on 16 vCPUs (AMD EPYC, Intel Xeon).", "a search for a fragment's poses with the learned potential PET-MAD (77 atoms): 68 s on 16 vCPUs (AMD EPYC).", "r²SCAN+rVV10 single point on a slab in our DFT code, with a search for lower electronic states, 2 runs (76 to 77 atoms): 199 to 466 s each on 16 vCPUs (Intel Xeon).", "optB88-vdW single point on a slab in our DFT code, with a search for lower electronic states, 2 runs (76 to 77 atoms): 49 to 50 s each on 16 vCPUs (AMD EPYC).", "RPBE single point on a slab in our DFT code, with a search for lower electronic states, 2 runs (76 to 77 atoms): 34 to 43 s each on 16 vCPUs (AMD EPYC).", "rev-vdW-DF2 force constants of an adsorbate by finite differences in our DFT code (77 atoms): 103 s on 16 vCPUs (AMD EPYC)."]}